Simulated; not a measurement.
{"material": "amorphous Si₂₇Sb₁₀Se₆₃", "family": "selector and phase-change alloys", "design": {"base": "Se", "second": "Sb", "second_percent": 10, "third": "Si", "third_percent": 27, "fourth": null, "fourth_percent": 0}, "nominal_atomic_percent": {"Sb": 10.0, "Se": 63.0, "Si": 27.0}, "method": "One cell of this glass, which learned potentials quenched from the melt and DFT then relaxed. One cell's values scatter about the glass's. The melts were cooled under a load, which was chosen to bring six trial glasses near their measured densities. So fast a quench leaves more disorder than a real glass has, and the composition may really crystallise or unmix. VASP then calculated the cells in r²SCAN+rVV10 at one k-point, without spin. A cell counts as relaxed if no force is over 0.15 eV/Å. A learned potential proposes how the ions follow a strain or a field, and directions in which it slides are pinned. That can leave one cell's modulus a fifth too high. The moduli are Voigt's averages, an upper bound. Neighbours are counted within 0.4 Å of the sum of their covalent radii but not across four-membered rings, and their means are over the atoms. The mean bond length averages each kind of bond's median. The formation energy is from the elements' crystals and molecules, whose runs had their own cutoff and k-meshes, with no correction. The electrons' responses are plain r²SCAN's. The spectrum is of independent electrons on a finer mesh, with the empty bands raised by HSE06's shift. Tauc's line is fitted where α is 100,000 to 400,000 per cm. The index is at 1550 nm, from that spectrum alone. The index leaves out the defects' absorption, below the Tauc gap or under 0.25 eV in r²SCAN. A nearly gapless cell's index can be a fifth from the others'.", "check_against_measurements": {"summary": "Against measurements on chalcogenide films and glasses, this method's mean error, and its root-mean-square error in a change, were: density 3% low and 4% (32 cases, and 1 with no value); Young's modulus 14% low and 20% (32 cases); index 7% high and 11% (18 cases); dielectric constant κ 4% high and 24% (8 cases, and 2 with no value); Tauc gap 22% low and 29% (27 cases). Over amorphous materials of all sorts, they were 1% high and 2% for 50 bond lengths, and 1% high and 13% for 53 coordination numbers. Between like materials the Tauc gap did no better than predicting no change. There were too few cases to judge dielectric constant κ. No formation energy or thermal conductivity was compared.", "properties": {"density": {"bar": "met", "least_change_taken_as_resolved": "10%"}, "Young's modulus": {"bar": "missed, with an error in a change of 20%, against a bar of 13% and 44% for predicting no change", "least_change_taken_as_resolved": "22%"}, "refractive index": {"bar": "missed, with an error in a change of 11%, against a bar of 3.5% and 22% for predicting no change", "least_change_taken_as_resolved": "13%"}, "mean bond length": {"bar": "missed, with an error in a change of 2.7% among films, against a bar of 2% and 22% for predicting no change", "least_change_taken_as_resolved": "4%"}, "mean coordination number": {"bar": "missed, with an error in a change of 13% (15% among films), against a bar of 10% and 69% for predicting no change", "least_change_taken_as_resolved": "17%"}}, "failed": {"Tauc gap, between like materials": "an error in a change of 29%, against a bar of 9% and 24% for predicting no change"}}, "atoms_in_the_cell": {"Sb": 10, "Se": 63, "Si": 27}, "density_g_per_cm3": 3.49, "youngs_modulus_gpa": 12.946, "mean_coordination": 2.66, "mean_bond_length_angstrom": 2.366, "formation_energy_ev_per_atom": -0.344, "static_dielectric_constant": 7.133, "refractive_index": 2.228, "tauc_gap_ev": 2.172, "bulk_modulus_gpa": 9.344, "shear_modulus_gpa": 5.101, "electronic_dielectric_constant": 5.041, "hse06_gap_between_levels_at_gamma_ev": 0.672, "failures": [], "structure_from_the_learned_potential": {"cubic_cell_side_angstrom": 14.691, "positions_angstrom": {"Sb": [[13.743, 2.462, 12.006], [1.764, 5.561, 7.768], [11.6, 0.816, 13.001], [3.073, 6.496, 13.625], [9.844, 7.446, 8.994], [8.258, 0.863, 11.349], [5.391, 13.084, 12.158], [3.797, 4.777, 9.727], [3.745, 7.516, 7.022], [4.734, 14.412, 4.064]], "Se": [[6.161, 3.566, 4.441], [9.652, 9.264, 13.254], [0.137, 13.907, 10.251], [0.73, 7.928, 9.177], [9.828, 5.716, 14.549], [6.897, 3.105, 0.344], [8.052, 10.787, 10.3], [12.52, 6.285, 2.616], [3.203, 3.894, 2.448], [9.642, 12.186, 0.516], [1.499, 1.019, 0.437], [3.752, 9.863, 2.522], [0.987, 6.187, 12.138], [9.142, 5.52, 10.612], [14.169, 11.151, 7.794], [11.468, 8.75, 10.548], [12.718, 4.732, 11.479], [0.336, 10.009, 12.041], [0.462, 4.948, 0.401], [5.774, 4.755, 7.96], [10.72, 2.401, 9.295], [3.729, 0.338, 12.719], [3.781, 8.265, 11.704], [12.454, 14.606, 7.288], [9.162, 5.779, 5.511], [1.979, 9.152, 5.95], [5.374, 1.083, 6.751], [3.026, 2.292, 9.526], [11.747, 5.91, 8.174], [9.668, 2.494, 12.744], [6.644, 9.788, 0.359], [4.529, 6.667, 4.689], [2.738, 3.53, 6.027], [4.406, 12.264, 5.501], [11.29, 12.251, 11.557], [6.432, 6.085, 13.238], [10.085, 8.998, 2.276], [12.124, 3.418, 5.763], [1.734, 12.048, 14.681], [12.837, 11.013, 0.032], [0.823, 5.943, 4.099], [5.553, 14.197, 9.78], [0.621, 8.562, 0.976], [12.62, 7.415, 13.727], [2.752, 11.185, 9.149], [1.678, 13.039, 3.345], [3.484, 3.846, 13.281], [13.297, 14.076, 1.584], [7.004, 6.252, 2.309], [6.878, 9.724, 7.012], [8.873, 2.02, 6.566], [7.442, 14.152, 13.305], [14.287, 2.6, 3.246], [10.571, 11.08, 7.916], [5.021, 13.005, 1.555], [7.293, 0.015, 3.729], [6.3, 2.852, 11.213], [9.559, 3.313, 3.047], [7.823, 13.066, 6.857], [12.704, 2.666, 14.59], [7.464, 10.938, 3.67], [14.36, 2.606, 8.524], [1.544, 14.234, 7.081]], "Si": [[9.003, 5.552, 3.247], [13.982, 9.233, 13.921], [14.469, 0.346, 8.289], [2.936, 5.13, 4.329], [7.629, 5.301, 0.351], [8.299, 11.182, 8.062], [10.366, 10.679, 10.157], [13.837, 6.805, 0.838], [12.268, 2.157, 7.653], [5.716, 3.909, 13.28], [8.932, 10.009, 0.581], [0.835, 13.701, 1.305], [9.898, 3.612, 5.29], [5.008, 3.348, 6.385], [10.391, 6.75, 1.855], [11.08, 4.577, 9.898], [1.049, 12.598, 8.612], [4.551, 1.27, 10.837], [0.945, 4.296, 2.517], [1.55, 8.208, 11.313], [1.303, 9.824, 7.971], [5.798, 10.849, 2.164], [10.881, 11.16, 13.556], [2.989, 11.9, 1.878], [14.132, 1.486, 1.284], [6.557, 11.566, 5.697], [7.077, 1.66, 5.256]]}}, "structure_relaxed_by_dft": {"cubic_cell_side_angstrom": 14.898, "positions_angstrom": {"Sb": [[12.528, 2.285, 12.731], [1.857, 5.756, 7.958], [10.909, 14.828, 13.354], [2.924, 6.689, 13.964], [11.76, 7.011, 8.574], [8.635, 0.183, 11.64], [5.02, 13.406, 12.338], [3.84, 5.137, 10.057], [3.8, 7.726, 7.101], [4.779, 14.318, 4.493]], "Se": [[6.292, 3.79, 4.8], [9.68, 9.114, 13.426], [0.149, 14.311, 10.102], [0.793, 8.11, 9.325], [9.854, 5.856, 0.105], [6.776, 3.479, 0.49], [8.272, 10.024, 9.952], [12.642, 6.444, 2.704], [3.196, 3.949, 2.619], [9.659, 12.173, 0.259], [0.878, 1.521, 14.572], [3.783, 10.812, 2.416], [0.926, 6.263, 12.319], [9.703, 5.474, 9.064], [14.416, 11.379, 7.911], [11.731, 8.355, 10.784], [10.566, 3.924, 12.258], [0.221, 10.071, 12.253], [0.44, 5.071, 0.506], [5.756, 5.365, 8.194], [11.374, 2.036, 9.42], [4.392, 0.903, 13.338], [3.692, 8.438, 12.012], [12.991, 0.129, 6.837], [9.294, 6.059, 5.714], [1.896, 9.295, 6.09], [5.643, 1.613, 7.472], [3.157, 2.651, 9.965], [13.244, 5.278, 9.834], [8.803, 1.225, 14.003], [6.652, 9.772, 0.46], [4.41, 6.866, 4.727], [2.886, 3.741, 6.322], [4.765, 12.162, 6.044], [11.288, 11.889, 11.434], [6.491, 6.481, 13.638], [10.188, 9.205, 2.261], [12.278, 3.963, 6.128], [1.817, 12.637, 14.58], [12.84, 11.08, 14.764], [0.732, 5.86, 4.292], [5.341, 14.747, 10.096], [0.46, 8.74, 1.008], [12.8, 7.362, 13.932], [2.728, 11.37, 9.346], [2.302, 14.447, 2.62], [3.54, 4.166, 13.514], [13.573, 14.359, 1.399], [7.124, 6.499, 2.594], [7.394, 9.419, 6.404], [9.11, 2.266, 6.833], [7.518, 12.874, 12.453], [14.549, 2.503, 3.186], [11.006, 10.521, 7.877], [5.491, 13.381, 0.748], [7.297, 0.096, 4.34], [6.483, 3.385, 11.468], [9.698, 3.537, 3.314], [8.333, 12.734, 6.911], [12.245, 2.921, 0.37], [7.609, 11.638, 3.421], [14.885, 2.689, 8.27], [1.828, 14.311, 7.038]], "Si": [[9.144, 5.766, 3.461], [14.046, 9.287, 14.098], [0.044, 0.434, 8.025], [2.91, 5.199, 4.49], [7.611, 5.607, 0.563], [8.705, 10.669, 7.797], [10.553, 10.153, 10.091], [13.976, 6.904, 0.912], [12.732, 2.266, 7.594], [5.798, 4.284, 13.482], [8.926, 10.008, 0.5], [0.889, 14.399, 0.795], [10.038, 3.869, 5.559], [5.188, 3.705, 6.769], [10.496, 6.961, 2.019], [11.247, 4.208, 10.135], [1.121, 12.848, 8.662], [4.828, 1.723, 11.257], [0.915, 4.3, 2.612], [1.486, 8.305, 11.533], [1.313, 10.031, 8.11], [5.921, 11.424, 1.906], [10.887, 11.05, 13.546], [3.365, 12.841, 1.418], [13.982, 1.701, 1.094], [6.846, 11.531, 5.619], [7.119, 1.845, 5.716]]}}, "run_times": ["melt and quench on a learned NEP in LAMMPS, and an anneal on PET-MAD-S 1.6, 6 runs (100 atoms): 982 to 1,102 s each on 4 vCPUs (AMD EPYC).", "r²SCAN+rVV10 relaxation in VASP, 6 runs (100 atoms): 907 to 2,827 s each on 16 vCPUs (AMD EPYC, Intel Xeon).", "r²SCAN response to a field in VASP, 4 runs (100 atoms): 2,199 to 4,121 s each on 16 vCPUs (AMD EPYC).", "r²SCAN+rVV10 force constants in VASP, 4 runs (100 atoms): 619 to 938 s each on 16 vCPUs (AMD EPYC, Intel Xeon).", "r²SCAN+rVV10 elastic constants in VASP, with no result: 1,858 s on 16 vCPUs (AMD EPYC).", "HSE06 levels in VASP, 4 runs (100 atoms): 167 to 285 s each on 16 vCPUs (AMD EPYC).", "r²SCAN optical spectrum in VASP, 4 runs (100 atoms): 420 to 1,576 s each on 16 vCPUs (AMD EPYC, Intel Xeon).", "r²SCAN+rVV10 elastic constants in VASP, 5 runs (100 atoms): 625 to 1,347 s each on 16 vCPUs (AMD EPYC, Intel Xeon)."]}